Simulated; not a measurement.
{"formula": "MgHfNi2Bi2", "space_group": "I-42d", "property": "Seebeck coefficient against doping and temperature", "of": {"carriers": "holes"}, "method": {"name": "Boltzmann equation at a constant relaxation time, on r²SCAN's bands with spin–orbit coupling", "program": "The DFT code and BoltzTraP2 26.3.1", "known_error": "In our tests on 18 doped crystals with gaps under 1 eV in r²SCAN, it missed 76 measured coefficients by 24 μV/K in the median, and nine in ten by under 100."}, "notes": ["BoltzTraP2 interpolated the bands from 319 k-points that symmetry leaves distinct, and misses further points near the edges by about 2 meV.", "In an intermetallic compound of a transition metal, HSE06 can make the gap far too wide.", "The undoped values hang on the gap, and the coefficient above all on the assumption that electrons and holes have the same relaxation time.", "Each mass is that of one parabolic band with as many holes and the same conductivity or Seebeck coefficient. Those are of the holes alone, and count the undoped crystal's own among them.", "The values without an axis are for grains of all orientations side by side.", "While one sign of carrier conducts, the coefficient depends on how the relaxation time changes with energy, and not on its length. The second set of values has scattering in proportion to the density of states, which in doped crystals missed measurements by more, nearly always falling short, and sometimes had the wrong sign.", "Doping only moves the Fermi level in the static crystal's bands, which is crude at 10²¹ per cm³. Phonon drag and polarons are left out, and whether the crystal can be so doped or so heated isn't calculated.", "The remaining notes are on the crystal's structure and ground state.", "The ground state's two gaps alone don't show whether spin–orbit coupling has inverted the bands.", "Without spin–orbit coupling, the gap in r²SCAN of a compound of Pb, Bi or Po can be far wider than the real one, as it is in PbTe and Bi₂Te₃."], "caution": "Some of these results are doubtful; see the notes after them.", "values": {"net_doping_per_cm3": [1e+18, 1e+19, 1e+20, 1e+21], "seebeck_coefficient_microvolt_per_K": {"300 K": [293, 172, 72, 34], "600 K": [48, 140, 146, 70], "900 K": [25, 51, 165, 102]}, "seebeck_coefficient_with_scattering_by_density_of_states_microvolt_per_K": {"300 K": [279, 108, 5, 11], "600 K": [176, 152, 44, 18], "900 K": [125, 122, 82, 25]}, "seebeck_coefficient_by_axis_microvolt_per_K": {"a": {"300 K": [286, 193, 76, 34], "600 K": [14, 126, 150, 70], "900 K": [0, 29, 162, 104]}, "c": {"300 K": [300, 149, 66, 35], "600 K": [105, 161, 139, 70], "900 K": [75, 96, 171, 101]}}, "conductivity_over_relaxation_time_1e18_per_ohm_m_s": {"300 K": [0.11, 0.85, 6.1, 41], "600 K": [0.96, 1.2, 5.6, 40], "900 K": [3.3, 3.4, 5.9, 38]}, "conductivity_over_relaxation_time_by_axis_1e18_per_ohm_m_s": {"a": {"300 K": [0.078, 0.67, 5.9, 40], "600 K": [0.91, 1.1, 5.4, 39], "900 K": [3.3, 3.4, 5.7, 37]}, "c": {"300 K": [0.16, 1.2, 6.5, 43], "600 K": [1.1, 1.4, 6.1, 42], "900 K": [3.3, 3.5, 6.3, 40]}}, "undoped_seebeck_coefficient_microvolt_per_K": {"300 K": 108, "600 K": 33, "900 K": 22}, "undoped_seebeck_coefficient_with_scattering_by_density_of_states_microvolt_per_K": {"300 K": 351, "600 K": 178, "900 K": 125}, "undoped_seebeck_coefficient_by_axis_microvolt_per_K": {"a": {"300 K": -8, "600 K": -2, "900 K": -3}, "c": {"300 K": 264, "600 K": 94, "900 K": 73}}, "undoped_conductivity_over_relaxation_time_1e18_per_ohm_m_s": {"300 K": 0.048, "600 K": 0.94, "900 K": 3.3}, "undoped_conductivity_over_relaxation_time_by_axis_1e18_per_ohm_m_s": {"a": {"300 K": 0.041, "600 K": 0.9, "900 K": 3.3}, "c": {"300 K": 0.062, "600 K": 1.0, "900 K": 3.3}}, "undoped_carriers_of_each_sign_per_cm3": {"300 K": 3.8e+17, "600 K": 9.2e+18, "900 K": 3.9e+19}, "fermi_level_below_the_valence_band_top_eV": {"300 K": [-0.04, 0.03, 0.16, 0.43], "600 K": [-0.03, 0.0, 0.13, 0.41], "900 K": [0.0, 0.01, 0.1, 0.39]}, "conductivity_mass_in_electron_masses": {"300 K": [0.31, 0.33, 0.46, 0.69], "600 K": [0.41, 0.42, 0.5, 0.71], "900 K": [0.52, 0.52, 0.56, 0.74]}, "seebeck_mass_in_electron_masses": {"300 K": [0.33, 0.35, 0.54, 1.2], "600 K": [0.47, 0.48, 0.65, 1.2], "900 K": [0.69, 0.7, 0.79, 1.2]}, "highest_power_factor_over_relaxation_time_1e10_W_per_m_K2_s": {"300 K": 5.6, "600 K": 19, "900 K": 40}, "doping_at_that_power_factor_per_cm3": {"300 K": 5e+20, "600 K": 8e+20, "900 K": 1e+21}, "seebeck_coefficient_at_that_power_factor_microvolt_per_K": {"300 K": 48, "600 K": 77, "900 K": 102}, "with_a_coefficient_of_at_least_100_microvolt_per_K": {"highest_power_factor_over_relaxation_time_1e10_W_per_m_K2_s": {"300 K": 2.9, "600 K": 18}, "doping_at_that_power_factor_per_cm3": {"300 K": 4e+19, "600 K": 4e+20}, "seebeck_coefficient_at_that_power_factor_microvolt_per_K": {"300 K": 100, "600 K": 101}}, "gap_of_these_bands_eV": 0.21}, "structure": {"cell": {"a": 6.198, "c": 12.408}, "sites": [["Mg", "4a", 0, 0, 0], ["Hf", "4b", 0, 0, 0.5], ["Ni", "8d", 0.2671, 0.25, 0.125], ["Bi", "8c", 0, 0, 0.2448]], "relaxed_in": "r²SCAN", "starting_structure": "a calculated one from the Open Quantum Materials Database"}, "ground_state": {"method": "r²SCAN", "program": "dft", "energy_above_hull_meV_per_atom": 0, "magnetic_order": "none"}, "notes_on_the_results": {"notes": ["The undoped crystal's own electrons and holes change the coefficient by 10 μV/K or more up to 10¹⁸ per cm³ at 300 K, up to 10¹⁹ at 600 K and up to 10²⁰ at 900 K, and the second set's often at heavier doping and lower temperature too. Those values hang on the gap, and on giving electrons and holes the same relaxation time. HSE06 gives these bands a gap of 0.26 eV.", "The bands have a gap of 0.21 eV, against a gap of 0.19 eV without spin–orbit coupling.", "Within 0.3 eV of their top, the valence bands have maxima at a point near k = (0.06, 0, 0) (one valley, in one spin–orbit branch) and at Γ (one valley, 0.22 eV lower). Here k is in the reciprocal axes of the conventional cell. Valleys with a barrier of under 15 meV between them count as one. Where the coupling parts the spins, a valley that is named for a point may lie beside it.", "The highest power factor is sought among the dopings of 10¹⁷ to 10²¹ per cm³ that give the coefficient the carriers' own sign, and leave the Fermi level within 0.5 eV of the gap. At 900 K it is still rising at one of those limits. At 300 and 600 K its coefficient is under 100 μV/K in size, so the carriers' own conduction of heat would leave a poor thermoelectric."]}, "run_times": {"this_property": ["r²SCAN+SOC single point with band energies, 4 runs (12 atoms, 75 k-points): from 29 s (bands at 22 k-points) to 4.5 min (bands at 181 k-points) on 16 vCPUs (Intel Xeon), summing to 7.3 min.", "BoltzTraP2, band interpolation and Boltzmann transport (12 atoms, 20 bands, 319 irreducible k-points): 15 s on 4 vCPUs (AMD EPYC).", "BoltzTraP2, band interpolation and search for valleys (12 atoms, 20 bands, 319 irreducible k-points): 11 s on 4 vCPUs (AMD EPYC).", "Together these used 2.0 vCPU-hours."]}}